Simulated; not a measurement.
{"formula": "La2Ag3In5", "space_group": "Cmc2_1", "property": "electric field gradients and quadrupole couplings", "method": {"name": "r²SCAN", "program": "dft", "known_error": "In our tests on 74 crystals, 83 quadrupole couplings of various elements lay typically 10% from the measured ones, and within 25% four times in five, though small ones can be far off."}, "notes": ["The gradients are for atoms at rest. Vzz is the tensor's principal value of largest size. A coupling is the size of eQVzz/h, for the isotope's tabulated quadrupole moment Q (Stone, IAEA, INDC(NDS)-0833, 2021). A site's number counts its element's sites in the structure's order.", "Spin–orbit coupling is left out, which can move the gradients at and beside In. In our tests it moved some heavy elements' by next to nothing, and Bi's in Bi₂Se₃ by over half."], "caution": "Some of these results are doubtful; see the notes after them.", "values": {"sites": {"La1": {"Vzz_1e21_V_per_m2": 3.1, "asymmetry": 0.12, "isotope": "139La", "quadrupole_coupling_size_MHz": 15.4, "highest_NQR_line_MHz": 3.3}, "La2": {"Vzz_1e21_V_per_m2": 4.9, "asymmetry": 0.98, "isotope": "139La", "quadrupole_coupling_size_MHz": 24.4, "highest_NQR_line_MHz": 4.69}, "Ag1": {"Vzz_1e21_V_per_m2": 6.48, "asymmetry": 0.68}, "Ag2": {"Vzz_1e21_V_per_m2": 0.87, "asymmetry": 0.21}, "Ag3": {"Vzz_1e21_V_per_m2": 2.86, "asymmetry": 0.29}, "In1": {"Vzz_1e21_V_per_m2": 12.5, "asymmetry": 0.87, "Vzz_axis": "at 84° to its shortest bond (to Ag)", "isotope": "115In", "quadrupole_coupling_size_MHz": 234, "highest_NQR_line_MHz": 36.5}, "In2": {"Vzz_1e21_V_per_m2": -9.76, "asymmetry": 0.24, "Vzz_axis": "at 36° to its shortest bond (to Ag)", "isotope": "115In", "quadrupole_coupling_size_MHz": 182, "highest_NQR_line_MHz": 30.2}, "In3": {"Vzz_1e21_V_per_m2": -6.55, "asymmetry": 0.48, "Vzz_axis": "at 68° to its shortest bond (to Ag)", "isotope": "115In", "quadrupole_coupling_size_MHz": 122, "highest_NQR_line_MHz": 20.0}, "In4": {"Vzz_1e21_V_per_m2": 9.19, "asymmetry": 0.99, "isotope": "115In", "quadrupole_coupling_size_MHz": 172, "highest_NQR_line_MHz": 26.2}, "In5": {"Vzz_1e21_V_per_m2": 7.73, "asymmetry": 0.77, "Vzz_axis": "towards a neighbouring Ag", "isotope": "115In", "quadrupole_coupling_size_MHz": 144, "highest_NQR_line_MHz": 22.9}}}, "structure": {"cell": {"a": 4.815, "b": 27.075, "c": 7.492}, "sites": [["La", "4a", 0, 0.0147, 0], ["La", "4a", 0, 0.327, 0.0227], ["Ag", "4a", 0, 0.1059, 0.7185], ["Ag", "4a", 0, 0.2756, 0.527], ["Ag", "4a", 0, 0.4489, 0.796], ["In", "4a", 0, 0.1037, 0.3225], ["In", "4a", 0, 0.2058, 0.8212], ["In", "4a", 0, 0.2103, 0.228], ["In", "4a", 0, 0.379, 0.5045], ["In", "4a", 0, 0.4493, 0.1915]], "relaxed_in": "r²SCAN", "starting_structure": "a calculated one from the Alexandria database"}, "ground_state": {"method": "r²SCAN", "program": "dft", "energy_above_hull_meV_per_atom": 9, "magnetic_order": "none"}, "notes_on_the_results": {"notes": ["By Löwdin's projections, In1's p orbital along the axis of Vzz holds 0.66 electrons, and the two across it 0.82 each on average; In2's p orbital along the axis of Vzz holds 0.84 electrons, and the two across it 0.71 each on average; In4's p orbital along the axis of Vzz holds 0.61 electrons, and the two across it 0.74 each on average. These counts move charge from anions to cations, so they compare only between sites with like neighbours, and to about 0.03 electron. In our tests an imbalance of under 0.2 electron followed the gradient poorly.", "At La1, La2, Ag1, Ag2 and Ag3, a coarser mesh of k-points may change the gradient by up to a quarter, or by 0.04 × 10²¹ V/m² where it is small.", "Where the asymmetry is near 1, Vzz's sign and axis say little."]}, "run_times": {"this_property": ["r²SCAN single point with electric field gradients, 2 runs (20 atoms): 33 s (200 k-points) and 77 s (450 k-points) on 16 vCPUs (AMD EPYC).", "r²SCAN single point (20 atoms, 200 k-points): 44 s on 16 vCPUs (AMD EPYC).", "Together these used 41 vCPU-minutes."]}}